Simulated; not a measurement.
{"formula": "CsKPdBr4", "space_group": "Pmmm", "property": "band gap", "method": {"name": "HSE06, without phonons or spin–orbit coupling, but for the values that name the coupling", "program": "dft", "known_error": "In our tests on nine compounds of Pd, Pt or Ir without moments, none an oxide, fluoride or chloride, HSE06 missed the measured gap by 0.3 eV on average, either way."}, "notes": ["Coordinates of k are in the reciprocal axes of the conventional cell."], "structure": {"cell": {"a": 4.421, "b": 7.337, "c": 7.926}, "sites": [["Cs", "1a", 0, 0, 0], ["K", "1g", 0, 0.5, 0.5], ["Pd", "1d", 0.5, 0, 0.5], ["Br", "4v", 0.5, 0.2399, 0.2835]], "relaxed_in": "r²SCAN+rVV10", "starting_structure": "a calculated one from the Open Quantum Materials Database"}, "values": {"band_gap_eV": 2.63, "gap_type": "direct", "valence_top_at": "zone-boundary point k = (0, 0.5, 0.5)", "conduction_bottom_at": "zone-boundary point k = (0, 0.5, 0.5)", "least_direct_gap_eV": 2.63, "band_gap_with_spin_orbit_eV": 2.54}, "ground_state": {"method": "r²SCAN+rVV10", "program": "dft", "energy_above_hull_meV_per_atom": 26, "band_gap_eV": 1.47, "magnetic_order": "none"}, "notes_on_the_results": {"notes": ["The gap with spin–orbit coupling is HSE06's, less the 0.09 eV that the coupling takes from the gap in r²SCAN on this structure."]}, "run_times": {"this_property": ["HSE06 single point with band energies (7 atoms, 72 k-points, bands at 6 k-points): 19 s on 16 vCPUs (Intel Xeon).", "r²SCAN single point, 2 runs (7 atoms): 5 s (45 k-points) and 11 s (160 k-points) on 4 vCPUs (Intel Xeon).", "r²SCAN single point with band energies, 2 runs (7 atoms, 45 k-points): 10 s (bands at 68 k-points) and 10 s (bands at 4 k-points) on 4 vCPUs (Intel Xeon).", "r²SCAN+SOC single point with band energies (7 atoms, 45 k-points, with a search for the band edges over many further k-points): 5 s on 16 vCPUs (Intel Xeon).", "Together these used 8.8 vCPU-minutes.", "Of these, the runs added for a study of the band edges with spin–orbit coupling (methods run: r²SCAN, r²SCAN+SOC) used 3.7 vCPU-minutes.", "A calculation may also rest on runs that weren't added for it."]}}